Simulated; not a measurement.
{"material": "amorphous SiO₂/largely crystalline HfO₂ with an oxide layer of 50% Li and 50% Sc", "family": "dipole layers between amorphous silica and largely crystalline hafnia", "design": {"dopant": "Sc", "codopant": "Li", "share": 50}, "added_cations_1e14_per_cm2": {"Li": 3.63, "Sc": 3.63}, "method": "Learned potentials made this structure. NEP89 quenched the two films, and PET-MAD relaxed them, and then, with every mass set to 25 u, melted the middle of the stack at 5000 K, held it at 3200 K for 4.5 ps, cooled it to 1400 K in 9 ps and then to 100 K, and relaxed it. r²SCAN at 500 eV (PAW, Γ point, dipole correction) then relaxed it for up to 12 steps, towards 0.12 eV/Å. Atoms tagged 0 stayed where the potentials put them, and those tagged 2 moved as one body. The undoped stacks' and crystalline oxides' values were calculated beforehand in the DFT code, with the same PAW files. A threshold shift is the vacuum step of a blank, which is the same stack with a layer of HfO₂, less this stack's.", "check_against_measurements": "This method missed its check: for six elements, differences between mean shifts were 0.32 V off, where 0.25 was allowed and predicting no change gives 0.44. That supports a large change's direction, and not its size. The other quantities are unchecked. No measured shift was compared for Li. Measured with Sc alone, in other stacks: −0.05 V for a whole film of its oxide, with fixed charge taken out (Adachi et al., ECS Transactions 11(4), 157, 2007).", "limits": "There is no silicon channel, gate metal or fixed charge, and the layer was put at the interface by hand. The potentials have no explicit long-range electrostatics. PET-MAD's energies favour large dipoles more than r²SCAN's do, so it probably exaggerates differences between layers. The slab's free faces can set its gap. The melt's height is fixed by an assumed volume for each oxide, which the added thickness mostly repeats.", "note": "This is one small glass. Its step scatters from glass to glass by 0.6 to 1.2 V, depending on the layer, so only the mean of many is a prediction. A state's shares are as the DFT code divides it among the atoms, and another division would give other shares.", "zero_of_the_shifts": "The blank only adds HfO₂ to HfO₂, which should shift nothing, yet its vacuum step lies 0.26 ± 0.05 V from that of the stack with no layer, for an unknown cause. So the zero of these shifts is unsure by about that much, and those from the blank were mostly more negative than the measured ones.", "threshold_shift_of_all_cells_V": {"mean": -0.654, "standard_error": 0.082, "cells": 128, "mean_from_the_stack_with_no_layer": -0.389}, "r2SCAN": {"vacuum_step_hafnia_less_silica_eV": -0.705, "slab_gap_eV": 4.068, "highest_filled_state_shares": {"O": 0.92, "Si": 0.0, "Hf": 0.05, "Li": 0.03, "Sc": 0.0}, "lowest_empty_state_shares": {"O": 0.39, "Si": 0.0, "Hf": 0.6, "Li": 0.0, "Sc": 0.01}, "threshold_shift_V": -0.845, "largest_force_left_eV_per_angstrom": 0.111, "dopants": {"Li": {"effective_coordination_number": 2.76, "oxygen_bond_angstrom": 1.913, "share_of_its_oxygens_on_Si": 0.4, "share_of_its_oxygens_on_Hf": 0.7}, "Sc": {"effective_coordination_number": 4.95, "oxygen_bond_angstrom": 2.075, "share_of_its_oxygens_on_Si": 0.28, "share_of_its_oxygens_on_Hf": 0.83}}, "Si_O_Si_bridges": 43, "oxygens_on_one_Si": 10, "O_O_bonds": 0}, "structure_from_the_learned_potentials": {"cell_angstrom": [10.5, 10.5, 28.0], "elements": "O O Si O O O O O O O Si O O O Si Si O O Si Si O O Si Si O O Si O Si Si O Si Si Si Si Si O Si Si O Si O Si O O O O O Si O O O O O O Si O O O O O O O Si O O Si O O O O O Hf O O Hf O O O O O Hf Hf Hf O Hf O O O O Hf O O O Hf O O Hf Hf O O O O O O O Hf O O O Hf Hf Hf O O O O O O O O Hf O O O Hf Hf Hf O Hf O Hf O O Hf O O O O Hf Hf Hf O O Li Li O O O Sc O Sc O O Li Sc O Li Sc O", "tags": "0101110100101101000010010111110001110000000001010000111101111101111110002112122122111122222122111122112112122111211221212211211212222112112212211111111111111111", "positions_angstrom": [[8.918, 8.432, 8.268], [3.612, 1.623, 11.277], [9.775, 1.052, 7.034], [8.047, 10.121, 10.027], [9.89, 8.186, 10.649], [5.79, 0.232, 10.99], [4.837, 8.443, 7.866], [1.471, 8.581, 12.142], [6.283, 1.078, 8.481], [0.777, 1.049, 6.446], [8.013, 7.556, 14.083], [5.702, 6.305, 5.437], [1.14, 9.832, 9.807], [4.405, 6.563, 9.746], [7.134, 6.383, 6.309], [0.051, 2.697, 12.076], [3.78, 4.45, 5.182], [2.109, 9.531, 5.322], [1.842, 8.138, 6.163], [5.511, 2.351, 7.836], [6.824, 10.334, 17.107], [2.535, 3.349, 7.136], [4.111, 5.93, 5.833], [8.218, 3.696, 10.351], [6.579, 3.515, 7.613], [10.104, 2.384, 13.574], [0.663, 0.888, 9.725], [3.071, 5.573, 11.885], [0.987, 8.411, 10.626], [8.557, 8.585, 9.819], [4.159, 5.885, 7.457], [8.142, 3.76, 7.335], [2.794, 3.078, 8.705], [2.506, 4.322, 12.875], [2.96, 5.937, 10.24], [2.572, 9.081, 13.234], [8.94, 2.442, 6.734], [2.239, 0.499, 6.02], [9.228, 8.556, 6.677], [8.087, 7.658, 5.908], [5.133, 6.892, 8.3], [8.111, 5.044, 6.31], [3.501, 2.99, 5.871], [4.367, 2.756, 8.905], [4.866, 2.257, 6.362], [0.181, 1.324, 11.203], [2.849, 6.98, 5.514], [7.294, 4.898, 10.894], [3.508, 9.333, 8.195], [3.264, 0.193, 7.301], [6.653, 6.576, 7.852], [2.259, 8.384, 7.732], [7.436, 7.538, 10.322], [1.806, 7.089, 10.076], [3.292, 7.869, 13.959], [4.149, 0.171, 11.044], [0.204, 7.961, 6.22], [2.6, 4.509, 9.532], [7.427, 2.256, 10.469], [8.248, 6.707, 12.709], [5.696, 6.514, 11.987], [2.089, 4.768, 14.36], [8.663, 4.085, 8.846], [6.914, 0.774, 9.971], [3.702, 9.774, 9.744], [9.486, 3.638, 11.311], [7.185, 6.418, 11.485], [1.786, 1.934, 9.201], [8.653, 1.882, 15.682], [9.102, 10.183, 6.425], [2.8, 1.732, 5.089], [9.939, 0.973, 8.654], [10.33, 7.999, 22.484], [3.778, 2.47, 17.559], [6.51, 2.347, 17.696], [6.829, 2.751, 22.487], [0.198, 7.244, 18.214], [1.582, 4.044, 22.858], [3.33, 1.276, 21.097], [5.084, 0.048, 19.142], [10.328, 9.25, 20.901], [3.33, 2.75, 22.485], [6.98, 3.972, 18.791], [10.131, 9.073, 18.775], [2.912, 7.529, 17.82], [3.537, 3.512, 15.429], [8.58, 1.605, 22.911], [3.33, 6.527, 21.099], [6.831, 6.526, 21.099], [8.578, 9.294, 22.859], [8.58, 5.414, 21.386], [8.595, 10.418, 19.202], [10.331, 6.528, 21.095], [1.579, 1.603, 22.909], [3.223, 3.93, 18.82], [10.226, 9.873, 16.895], [10.405, 1.994, 17.469], [10.426, 3.604, 18.823], [3.33, 8.0, 22.486], [5.079, 1.604, 22.91], [1.578, 5.149, 19.18], [5.006, 8.016, 19.464], [10.329, 1.277, 21.098], [8.588, 2.686, 19.004], [1.7, 2.576, 19.087], [5.08, 6.854, 22.911], [6.322, 6.369, 15.96], [6.829, 9.249, 20.902], [10.329, 4.001, 20.904], [1.649, 9.928, 14.281], [6.602, 8.96, 18.717], [5.097, 0.989, 16.987], [6.831, 7.999, 22.486], [1.841, 2.376, 15.723], [6.379, 7.6, 14.297], [5.076, 4.045, 22.859], [8.576, 4.046, 22.861], [3.384, 10.367, 17.139], [6.83, 1.277, 21.099], [3.06, 4.851, 16.996], [8.582, 6.853, 22.911], [5.08, 0.164, 21.386], [5.836, 7.699, 17.205], [0.807, 7.271, 15.567], [3.329, 4.0, 20.901], [1.591, 6.275, 17.114], [8.332, 1.256, 17.528], [1.578, 0.164, 21.383], [5.079, 4.866, 19.179], [5.079, 5.414, 21.386], [5.079, 9.294, 22.859], [8.578, 0.165, 21.386], [6.829, 3.999, 20.903], [8.343, 7.947, 18.492], [3.446, 9.162, 18.806], [1.578, 9.294, 22.857], [1.527, 10.122, 19.135], [8.71, 5.167, 19.266], [3.33, 9.248, 20.902], [10.33, 2.75, 22.487], [0.14, 9.007, 15.168], [1.579, 5.414, 21.386], [1.578, 6.854, 22.911], [4.708, 1.82, 15.215], [8.655, 1.237, 14.009], [4.595, 6.666, 18.345], [3.734, 9.929, 12.46], [3.824, 3.434, 13.233], [8.37, 6.74, 15.488], [10.401, 2.941, 15.58], [8.922, 8.907, 14.107], [4.537, 6.511, 13.477], [7.255, 5.092, 17.173], [10.419, 4.686, 17.024], [3.86, 1.463, 13.331], [8.986, 6.266, 17.561], [1.416, 3.549, 12.006], [4.593, 3.105, 11.39], [1.871, 1.267, 17.524], [4.916, 5.263, 15.074]]}, "structure_after_r2SCAN": {"cell_angstrom": [10.5, 10.5, 28.0], "elements": "O O Si O O O O O O O Si O O O Si Si O O Si Si O O Si Si O O Si O Si Si O Si Si Si Si Si O Si Si O Si O Si O O O O O Si O O O O O O Si O O O O O O O Si O O Si O O O O O Hf O O Hf O O O O O Hf Hf Hf O Hf O O O O Hf O O O Hf O O Hf Hf O O O O O O O Hf O O O Hf Hf Hf O O O O O O O O Hf O O O Hf Hf Hf O Hf O Hf O O Hf O O O O Hf Hf Hf O O Li Li O O O Sc O Sc O O Li Sc O Li Sc O", "tags": "0101110100101101000010010111110001110000000001010000111101111101111110002112122122111122222122111122112112122111211221212211211212222112112212211111111111111111", "positions_angstrom": [[8.918, 8.432, 8.268], [3.672, 1.64, 11.313], [9.775, 1.052, 7.034], [8.054, 10.102, 10.015], [9.891, 8.179, 10.656], [5.812, 0.213, 10.978], [4.837, 8.443, 7.866], [1.501, 8.574, 12.127], [6.283, 1.078, 8.481], [0.777, 1.049, 6.446], [8.034, 7.595, 14.025], [5.702, 6.305, 5.437], [1.134, 9.831, 9.8], [4.391, 6.575, 9.735], [7.134, 6.383, 6.309], [0.086, 2.707, 12.072], [3.78, 4.45, 5.182], [2.109, 9.531, 5.322], [1.842, 8.138, 6.163], [5.511, 2.351, 7.836], [6.863, 10.531, 17.072], [2.535, 3.349, 7.136], [4.111, 5.93, 5.833], [8.243, 3.679, 10.35], [6.579, 3.515, 7.613], [10.131, 2.464, 13.58], [0.664, 0.887, 9.73], [3.038, 5.626, 11.855], [0.987, 8.412, 10.624], [8.561, 8.566, 9.822], [4.159, 5.885, 7.457], [8.142, 3.76, 7.335], [2.794, 3.078, 8.705], [2.497, 4.379, 12.845], [2.94, 5.954, 10.213], [2.588, 9.096, 13.223], [8.94, 2.442, 6.734], [2.239, 0.499, 6.02], [9.228, 8.556, 6.677], [8.087, 7.658, 5.908], [5.133, 6.892, 8.3], [8.111, 5.044, 6.31], [3.501, 2.99, 5.871], [4.367, 2.756, 8.905], [4.866, 2.257, 6.362], [0.196, 1.32, 11.216], [2.849, 6.98, 5.514], [7.307, 4.858, 10.907], [3.508, 9.333, 8.195], [3.264, 0.193, 7.301], [6.653, 6.576, 7.852], [2.259, 8.384, 7.732], [7.447, 7.503, 10.313], [1.782, 7.095, 10.034], [3.292, 7.885, 13.972], [4.175, 0.176, 11.047], [0.204, 7.961, 6.22], [2.594, 4.518, 9.511], [7.469, 2.232, 10.465], [8.254, 6.665, 12.697], [5.693, 6.461, 11.953], [2.05, 4.836, 14.316], [8.663, 4.085, 8.846], [6.93, 0.762, 9.963], [3.7, 9.801, 9.735], [9.53, 3.639, 11.283], [7.191, 6.384, 11.478], [1.794, 1.928, 9.206], [8.62, 2.23, 15.704], [9.102, 10.183, 6.425], [2.8, 1.732, 5.089], [9.939, 0.973, 8.654], [10.356, 8.196, 22.458], [3.808, 2.654, 17.547], [6.517, 2.53, 17.716], [6.855, 2.948, 22.461], [0.224, 7.446, 18.224], [1.608, 4.242, 22.832], [3.356, 1.473, 21.071], [5.11, 0.238, 19.114], [10.354, 9.448, 20.875], [3.356, 2.947, 22.459], [7.002, 4.164, 18.776], [10.151, 9.278, 18.742], [2.967, 7.697, 17.805], [3.546, 3.652, 15.422], [8.606, 1.802, 22.885], [3.356, 6.724, 21.073], [6.857, 6.723, 21.072], [8.604, 9.491, 22.833], [8.606, 5.611, 21.36], [8.614, 10.618, 19.178], [10.357, 6.726, 21.069], [1.605, 1.8, 22.883], [3.248, 4.132, 18.791], [10.195, 10.049, 16.837], [10.43, 2.175, 17.454], [10.452, 3.795, 18.807], [3.356, 8.197, 22.46], [5.105, 1.801, 22.884], [1.601, 5.353, 19.157], [5.047, 8.219, 19.433], [10.355, 1.474, 21.072], [8.616, 2.887, 18.986], [1.727, 2.783, 19.07], [5.106, 7.051, 22.885], [6.334, 6.513, 15.937], [6.855, 9.446, 20.876], [10.355, 4.198, 20.878], [1.685, 10.003, 14.23], [6.644, 9.159, 18.684], [5.125, 1.169, 16.979], [6.857, 8.196, 22.46], [1.863, 2.504, 15.725], [6.395, 7.672, 14.226], [5.102, 4.242, 22.833], [8.602, 4.243, 22.835], [3.414, 10.546, 17.123], [6.856, 1.474, 21.073], [3.025, 5.006, 16.956], [8.608, 7.05, 22.885], [5.106, 0.361, 21.36], [5.911, 7.876, 17.168], [0.768, 7.457, 15.59], [3.355, 4.197, 20.875], [1.607, 6.476, 17.13], [8.356, 1.469, 17.514], [1.604, 0.361, 21.357], [5.099, 5.07, 19.146], [5.105, 5.611, 21.36], [5.105, 9.491, 22.833], [8.604, 0.362, 21.36], [6.855, 4.196, 20.877], [8.38, 8.139, 18.498], [3.475, 9.346, 18.784], [1.604, 9.492, 22.831], [1.55, 10.323, 19.101], [8.737, 5.363, 19.243], [3.356, 9.446, 20.876], [10.356, 2.947, 22.461], [0.12, 9.17, 15.116], [1.605, 5.612, 21.36], [1.604, 7.051, 22.885], [4.737, 1.975, 15.193], [8.494, 1.656, 14.025], [4.658, 6.867, 18.325], [3.77, 9.899, 12.436], [3.85, 3.549, 13.217], [8.374, 6.826, 15.45], [10.443, 3.147, 15.579], [8.953, 8.932, 14.003], [4.55, 6.537, 13.458], [7.28, 5.27, 17.16], [10.449, 4.875, 17.009], [3.893, 1.55, 13.358], [9.004, 6.461, 17.55], [1.464, 3.533, 11.977], [4.6, 3.163, 11.432], [1.895, 1.447, 17.529], [4.923, 5.366, 15.091]]}, "run_times": ["melt and quench of 2 cells with the learned potential PET-MAD, 64 runs (160 atoms): 2,253 to 5,041 s each on 4 vCPUs (AMD EPYC, Intel Xeon).", "r²SCAN relaxation, 128 runs (160 atoms): 98 to 742 s each on 16 vCPUs (AMD EPYC, Intel Xeon).", "HSE06 single point, 4 runs (160 atoms): 437 to 565 s each on 16 vCPUs (AMD EPYC)."]}